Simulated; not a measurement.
{"formula": "Ti2MoGa3", "space_group": "Cmmm", "property": "orbital make-up of the electronic states", "method": {"name": "r²SCAN, with Löwdin's projections of the states", "program": "our DFT code", "known_error": "In our tests on 61 crystals, our DFT code and VASP agreed within 0.05 eV on a centre and 1 point on a share nine times in ten, but another choice of orbitals often changes a share by 10 to 60% of itself, and typically moves a centre by 0.1 eV, or by 0.3 for an early metal's d and 0.7 for a metal's p."}, "notes": ["Our DFT code projects the states on free atoms' orbitals, made orthogonal by Löwdin's method, and our own script averages over energy, so counts and shares are approximate.", "A shell's centre is the mean energy of the middle 80% of its filled states, over all its element's atoms, and its marks are the means around their 10% and 90% points. Its count includes its share of the bonds, so a formally empty shell has one too.", "Energies are from the Fermi level, and states are counted down to −17 eV. A shell may have gaps between its marks, so its centre is a mean and needn't be a level. Weight in a distant band can pull a mark far out, and the centre too.", "Densities of states are of both spins, and are converged to about 5%, except beside narrow peaks and in dips. Those at the Fermi level are averaged over about 0.1 eV, so beside a steep edge they take in its tail.", "The rest of the states lies in shells that aren't named, such as most elements' outer s, or in no orbital, as between the atoms. Most metals' empty p shells aren't projected on, so their neighbours' counts and shares take in part of that weight."], "caution": "The crystal's structure or ground state is in some doubt; see the notes after the results.", "structure": {"cell": {"a": 4.147, "b": 12.922, "c": 3.448}, "sites": [["Ti", "4i", 0, 0.336, 0], ["Mo", "2c", 0.5, 0, 0.5], ["Ga", "2a", 0, 0, 0], ["Ga", "4j", 0, 0.1582, 0.5]], "relaxed_in": "r²SCAN", "starting_structure": "a calculated one from the Alexandria database"}, "values": {"filled_shells": {"Ti 3d": {"electrons_per_atom": 2.9, "centre_eV": -1.79, "lower_mark_eV": -4.7, "upper_mark_eV": -0.4}, "Mo 4d": {"electrons_per_atom": 5.4, "centre_eV": -2.25, "lower_mark_eV": -5.0, "upper_mark_eV": -0.8}, "Ga 4s": {"electrons_per_atom": 1.1, "centre_eV": -6.97, "lower_mark_eV": -9.8, "upper_mark_eV": -2.7}, "Ga 4p": {"electrons_per_atom": 2.3, "centre_eV": -3.48, "lower_mark_eV": -7.9, "upper_mark_eV": -1.0}}, "states_at_the_fermi_level_per_eV_per_atom": 0.32, "mean_states_per_eV_per_atom_in_ranges_from_the_fermi_level": {"−1.5 to 0 eV": 0.6, "−0.3 to 0 eV": 0.46, "0 to 0.3 eV": 0.42, "0 to 1.5 eV": 0.75}, "shares_at_the_fermi_level_percent": {"Ti 3d": 60, "Mo 4d": 23, "Ga 4p": 12, "Ga 4s": 1, "the rest": 4}, "states_at_the_fermi_level_per_eV_per_atom_of_its_element": {"Ti 3d": 0.57, "Mo 4d": 0.43, "Ga 4s": 0.007, "Ga 4p": 0.077}}, "ground_state": {"method": "r²SCAN", "program": "our DFT code", "energy_above_hull_meV_per_atom": 45, "magnetic_order": "antiferromagnetic", "kind_of_order_is_decided_in_this_method": false}, "notes_on_the_results": {"notes": ["Within 1.5 eV of the Fermi level the density of states, per eV and atom and averaged over about 0.1 eV, is highest (1.39) at +1.45 eV. Within 1.5 eV of the Fermi level it is lowest (0.31) at −0.50 eV.", "The remaining notes are on the crystal's structure and ground state.", "The magnetic order is undecided, since the lowest states are too close to rank with confidence. Only some starts reach its moments, and DFT often gives such a metal moments that the real one lacks, so this one's may not be real."]}, "run_times": {"this_property": ["Our DFT code, r²SCAN single point with density of states (12 atoms, 9×9×9 k-mesh, 17×17×17 k-mesh for the density of states, spin-polarised): 94 s on 16 vCPUs (AMD EPYC)."]}}